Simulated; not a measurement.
{"formula": "La2PtAuZn4", "space_group": "Amm2", "property": "plasma frequency and Fermi velocity", "method": {"name": "r²SCAN", "program": "The DFT code and BoltzTraP2 26.3.1", "known_error": "In our tests on 28 metals, its plasma frequencies missed the measured ones by 13% in the median and were mostly too high, most of all in the magnets Fe and FeSn, at 1.7 and 2.6 times the measured."}, "notes": ["BoltzTraP2 interpolated the bands from 1540 irreducible k-points. The sums over the Fermi surface are at 300 K, without spin–orbit coupling. The plasma frequency is Drude's, unscreened. All electrons are taken to have one mean free path λ, which isn't calculated. Correlations that make electrons heavier are left out."], "structure": {"cell": {"a": 7.06, "b": 4.538, "c": 10.065}, "sites": [["La", "2a", 0, 0, 0], ["La", "2b", 0.5, 0, 0.1669], ["Pt", "2a", 0, 0, 0.2872], ["Au", "2b", 0.5, 0, 0.873], ["Zn", "4c", 0.1843, 0, 0.7127], ["Zn", "4c", 0.3091, 0, 0.4499]], "relaxed_in": "r²SCAN", "starting_structure": "a calculated one from the Open Quantum Materials Database"}, "values": {"plasma_frequency_eV": 3.72, "rms_fermi_velocity_1e5_m_per_s": 4.6, "resistivity_times_mean_free_path_1e-16_ohm_m2": 17.5, "lowest_plasma_frequency_eV": 3.07, "highest_plasma_frequency_eV": 4.27, "resistivity_times_mean_free_path_along_best_axis_1e-16_ohm_m2": 14.4, "resistivity_times_mean_free_path_along_worst_axis_1e-16_ohm_m2": 22.5}, "ground_state": {"method": "r²SCAN", "program": "dft", "energy_above_hull_meV_per_atom": 24, "magnetic_order": "none"}, "notes_on_the_results": {"notes": ["The plasma frequency is 4.27 eV along b, 3.71 along a and 3.07 along c, with a root mean square of 3.72. On their own k-mesh, these sums have 0.50 states per eV and atom at the Fermi level.", "The resistivity times λ is 14.4 × 10⁻¹⁶ Ω m² along b, 17.4 along a and 22.5 along c, with a harmonic mean of 17.5."]}, "run_times": {"this_property": ["r²SCAN single point with band energies (8 atoms, 288 k-points, bands at 90 k-points): 29 s on 4 vCPUs (AMD EPYC).", "r²SCAN single point with band energies, 6 runs (8 atoms, 288 k-points): from 16 s (bands at 240 k-points) to 47 s (bands at 1,540 k-points) on 16 vCPUs (AMD EPYC), summing to 2.4 min.", "BoltzTraP2, band interpolation and Boltzmann transport, 4 runs (8 atoms, 5 bands): from 4 s (90 irreducible k-points) to 16 s (1,540 irreducible k-points) on 4 vCPUs (AMD EPYC), summing to 31 s.", "Together these used 43 vCPU-minutes."]}}